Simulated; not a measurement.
{"formula": "MgHgSn2P4", "space_group": "I-4", "property": "phonon spectrum", "method": {"name": "harmonic phonons by finite displacements in r²SCAN+rVV10", "program": "The DFT code for the forces and phonopy 4.13 for the interpolation, with our own scripts for the force constants and sums", "known_error": "In our tests of r²SCAN on insulators without moments, the highest optical frequency at Γ, without any longitudinal shift, was typically 1.3% from the measured one (91 crystals) and the entropy at 298 K 1.2% (62), with nine in ten within about 6 and 4%, but one soft polar mode was 30% too low."}, "notes": ["The force constants are from frozen waves at 4 distinct wavevectors, on a superlattice that is at least 11 Å across.", "The LO–TO splitting is from Born charges and ε∞ found by perturbation theory with r²SCAN.", "The optical frequencies at Γ are without the shift of the longitudinal modes.", "The sums over the modes are given whether or not the crystal survives to each temperature, and leave out anharmonicity and thermal expansion.", "An instability between the calculated wavevectors could be missed, as could a weak one to a uniform strain.", "The Debye temperature is that of a Debye spectrum with the same mean frequency, and can lie far from the usual one, which rests on the sound waves.", "The dispersion's lines are in the reciprocal axes of the conventional cell, and run from Γ up to the wave that doubles the primitive cell. A point with * is interpolated, which is least sure for the lowest branches, and can make a real mode imaginary. At ζ = 0 the longitudinal modes have their shift for that direction.", "Wavevectors q are in the reciprocal axes of the conventional cell.", "The values leave out spin–orbit coupling.", "The remaining notes are on the crystal's structure and ground state.", "Without spin–orbit coupling, a narrow gap in r²SCAN+rVV10 of a compound of Sb, Te, Hg or Tl can be too wide as well as too narrow."], "values": {"has_imaginary_modes": false, "highest_frequency_cm-1": 380, "optical_frequencies_at_gamma_cm-1": [51, 51, 53, 101, 101, 115, 187, 187, 196, 283, 288, 288, 298, 298, 327, 335, 335, 348, 355, 355, 371], "highest_longitudinal_frequency_at_gamma_cm-1": 380, "frequencies_at_zone_boundary_cm-1": {"q = (1/2, 1/2, 0)": [37, 37, 41, 61, 62, 71, 89, 96, 139, 179, 182, 205, 264, 287, 292, 309, 321, 334, 336, 336, 340, 350, 357, 369], "q = (0, 0, 1)": [37, 37, 41, 66, 66, 82, 82, 91, 109, 165, 196, 196, 272, 296, 296, 314, 323, 334, 334, 339, 344, 354, 354, 369], "q = (1/2, 0, 1/2)": [39, 46, 49, 65, 77, 84, 104, 116, 123, 175, 179, 186, 263, 282, 293, 303, 320, 329, 338, 341, 344, 352, 371, 373]}, "dispersion_cm-1": {"(ζ, 0, 0)": {"ζ = 0": [0, 0, 0, 51, 53, 53, 101, 101, 115, 187, 188, 196, 283, 288, 298, 298, 299, 327, 335, 340, 348, 355, 372, 375], "ζ = 1/4*": [29, 35, 44, 55, 64, 69, 92, 105, 121, 180, 184, 195, 275, 284, 294, 299, 309, 325, 337, 342, 347, 354, 371, 375], "ζ = 1/2*": [39, 46, 48, 67, 77, 82, 100, 112, 129, 174, 178, 189, 265, 279, 296, 301, 321, 327, 338, 341, 344, 352, 370, 373], "ζ = 3/4*": [42, 42, 43, 69, 74, 81, 92, 100, 123, 165, 190, 193, 267, 284, 298, 306, 326, 333, 339, 340, 343, 353, 363, 367], "ζ = 1": [37, 37, 41, 66, 66, 82, 82, 91, 109, 165, 196, 196, 272, 296, 296, 314, 323, 334, 334, 339, 344, 354, 354, 369]}, "(ζ, ζ, 0)": {"ζ = 0": [0, 0, 0, 51, 53, 53, 101, 101, 115, 187, 188, 196, 283, 288, 298, 298, 299, 327, 335, 340, 348, 355, 372, 375], "ζ = 1/8*": [22, 26, 39, 53, 55, 63, 96, 101, 120, 182, 186, 197, 279, 286, 293, 298, 306, 326, 337, 340, 349, 355, 367, 378], "ζ = 1/4*": [35, 39, 50, 58, 63, 84, 89, 98, 128, 174, 182, 200, 272, 285, 292, 301, 313, 326, 335, 341, 347, 355, 363, 376], "ζ = 3/8*": [38, 41, 44, 61, 70, 77, 88, 95, 135, 174, 183, 204, 266, 285, 292, 306, 318, 330, 334, 341, 342, 354, 361, 371], "ζ = 1/2": [37, 37, 41, 61, 62, 71, 89, 96, 139, 179, 182, 205, 264, 287, 292, 309, 321, 334, 336, 336, 340, 350, 357, 369]}, "(0, 0, ζ)": {"ζ = 0": [0, 0, 0, 51, 51, 53, 101, 101, 115, 187, 187, 198, 283, 288, 288, 298, 314, 327, 335, 335, 355, 355, 357, 380], "ζ = 1/4*": [15, 15, 31, 53, 53, 54, 99, 99, 113, 189, 189, 195, 281, 289, 289, 300, 314, 330, 335, 335, 355, 355, 356, 378], "ζ = 1/2*": [28, 28, 44, 56, 56, 69, 93, 93, 107, 185, 192, 192, 277, 292, 292, 305, 316, 335, 335, 335, 352, 354, 354, 375], "ζ = 3/4*": [35, 35, 42, 62, 62, 86, 86, 88, 104, 172, 195, 195, 273, 295, 295, 311, 320, 334, 334, 338, 347, 354, 354, 371], "ζ = 1": [37, 37, 41, 66, 66, 82, 82, 91, 109, 165, 196, 196, 272, 296, 296, 314, 323, 334, 334, 339, 344, 354, 354, 369]}}, "density_of_states": {"bin_width_cm-1": 20, "percent_of_modes": [0, 5, 8, 9, 7, 4, 3, 0, 4, 8, 1, 0, 0, 5, 7, 6, 12, 11, 8]}, "mean_frequency_cm-1": 213, "mean_frequency_by_element_cm-1": {"Mg": 251, "Hg": 60, "Sn": 135, "P": 281}, "debye_temperature_of_the_mean_frequency_K": 409, "widest_gap_cm-1": 58, "branch_groups": [{"branches": 9, "range_cm-1": [0, 143], "kinetic_energy_percent": {"Sn": 48, "Hg": 31, "P": 16}}, {"branches": 3, "range_cm-1": [165, 205], "kinetic_energy_percent": {"P": 36, "Mg": 34, "Sn": 23}}, {"branches": 12, "range_cm-1": [263, 380], "kinetic_energy_percent": {"P": 79, "Mg": 12}}], "zero_point_energy_meV_per_atom": 39.6, "vibrational_free_energy_meV_per_atom": {"50 K": 39, "100 K": 34, "200 K": 16, "298 K": -12, "600 K": -140, "1000 K": -368}, "vibrational_entropy_J_per_K_mol_atoms": {"50 K": 5.1, "100 K": 11.8, "200 K": 23.3, "298 K": 31.7, "600 K": 48.2, "1000 K": 60.7}, "isochoric_heat_capacity_J_per_K_mol_atoms": {"50 K": 7.1, "100 K": 12.9, "200 K": 19.9, "298 K": 22.3, "600 K": 24.2, "1000 K": 24.7}, "isochoric_specific_heat_at_298_K_J_per_g_K": 0.305, "mean_on_site_force_constant_N_per_m": {"Mg": 106, "Hg": 73, "Sn": 185, "P": 159}, "rms_displacement_along_one_axis_at_298_K_Å": {"Mg": 0.115, "Hg": 0.138, "Sn": 0.098, "P": 0.101}, "rms_displacement_along_one_axis_at_0_K_Å": {"Mg": 0.06, "Hg": 0.043, "Sn": 0.039, "P": 0.051}, "rms_displacement_by_axis_at_298_K_Å": {"Mg": {"c": 0.117, "perpendicular to c": 0.113}, "Hg": {"c": 0.143, "perpendicular to c": 0.135}, "Sn": {"c": 0.096, "perpendicular to c": 0.099}, "P": {"c": 0.103, "perpendicular to c": 0.101}}}, "structure": {"cell": {"a": 5.889, "c": 11.505}, "sites": [["Mg", "2a", 0, 0, 0], ["Hg", "2c", 0, 0.5, 0.25], ["Sn", "2b", 0, 0, 0.5], ["Sn", "2d", 0, 0.5, 0.75], ["P", "8g", 0.2457, 0.2527, 0.6237]], "relaxed_in": "r²SCAN+rVV10", "starting_structure": "a calculated one from the Open Quantum Materials Database"}, "ground_state": {"method": "r²SCAN+rVV10", "program": "dft", "energy_above_hull_meV_per_atom": 43, "magnetic_order": "none"}, "notes_on_the_results": {"notes": ["The zone's boundary is listed only where a wave doubles the cell. The softest mode there has 77% of its kinetic energy on Hg and 13% on Sn, and moves the atoms mostly perpendicular to c. Hg moves furthest."]}, "run_times": {"this_property": ["r²SCAN+rVV10 single point (8 atoms, 256 k-points): 20 s on 4 vCPUs (AMD EPYC).", "r²SCAN+rVV10 single point, 58 runs: from 11 s (8 atoms, 256 k-points) to 31 s (16 atoms, 128 k-points) on 16 vCPUs (AMD EPYC), summing to 22 min.", "r²SCAN DFPT permittivity and Born charges with their ground state (8 atoms, 128 k-points, 9×9×9 k-mesh for the density and further k-points of its own for the field's response): 1.8 min on 16 vCPUs (Intel Xeon).", "phonopy, phonon spectrum and thermal properties from given force constants (8 atoms): 3 s on 4 vCPUs (AMD EPYC).", "phonopy, phonon density of states from given force constants (8 atoms): 2 s on 4 vCPUs (AMD EPYC).", "phonopy, phonon dispersion from given force constants (8 atoms): 1 s on 4 vCPUs (AMD EPYC).", "Together these used 6.3 vCPU-hours."]}}